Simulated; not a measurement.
{"property": "adsorption energy", "adsorbate": "SiMe3(NC4H8)", "adsorbate_name": "trimethyl(pyrrolidino)silane", "adsorbate_formula": "C7H17NSi", "surface": "TiN(111), with a full layer of O in the places of the next N", "series": ["Adsorption of trimethylsilyl compounds, Me3SiX, on TiN(111), with a full layer of O in the places of the next N, changing the group X", "Adsorption of SiMe3(NC4H8) on TiN(111), changing how the surface is ended"], "definition": "The energy of the slab with one adsorbate, less those of the relaxed clean slab and the free adsorbate, so that a negative one means binding. It has no zero-point, thermal or spin–orbit term.", "method": "Plane-wave PAW DFT, with a dipole correction and Gaussian smearing of 0.2 eV, extrapolated to none. r²SCAN+rVV10 relaxed the slabs at a cutoff of 570 eV with a shifted 2×2 mesh, and their energies are single points with a shifted 3×3 mesh. rev-vdW-DF2 and vdW-DF2 each relaxed the lowest structure and its references again, with no search of its own (so a looser form may be lower in it) and with the slab scaled to its own lattice, at 510 eV (570 for vdW-DF2). The free adsorbate is in a box, at Γ with 0.01 eV of smearing, relaxed from a conformer that the learned potential OrbMol chose. The DFT code's cutoffs are the middle of a smooth edge, and its single points have its search for lower electronic states. The slab's runs have no spin.", "slab": "The slab was cut from the bulk crystal, with 7 atomic layers, of which 4 are Ti. The lowest 3 are held at the bulk's places. A held layer of O covers its back. Its cell has 48 Ti, 36 N and 24 O, and one adsorbate on one side, which is 1.08 per nm².", "search": "The learned potential PET-MAD with D3 and another learned potential proposed poses from 240 starts and 48 further moves. DFT took a few steps in 10 trials, and went on to relax 3. The search was for the whole molecule, and didn't look for its reactions, whose products may lie much lower. Starts were put in contact, so a barrier may lie between the gas and a structure here.", "known_errors": "This sort of face wasn't checked against measurements. On others r²SCAN+rVV10 mostly bound small adsorbates too strongly, with mean errors of 23% for atoms, radicals and CO on bare metals, 31% for other molecules there and 41% on bare conducting compounds. Against the RPA on its own structures, on Cu, Ru, Mo and TiN, r²SCAN+rVV10 bound molecules more strongly by 0.42 eV on average (44%, in 38 cases), and atoms and radicals by 0.45 eV (12%, in 17). rev-vdW-DF2 did so by 21% and 13%. In 70 random cases, two searches that were at least as thorough as this one differed by over 0.05 eV in five (by up to 1.2 eV, or about 50%), and in a sixth only one of them found a minimum with the molecule whole. So a lower structure is missed in a few per cent or more. In 25 cases, 1.3 to 2 times the area moved the energy by 0.02 eV on average (1%), and 0.19 at most. On ten metallic faces two more held layers moved CO's and O's energies by 0.06 eV on average (2%), and by 0.13 at most.", "notes": ["The full, ordered layer is an idealised ending.", "Relaxed again without the slab, the molecule ended 0.01 eV below its first form in r²SCAN+rVV10, and the energies count from that lower one, which needn't be the lower in the other functionals."], "adsorption_energy_eV": {"r²SCAN+rVV10": -1.49, "rev-vdW-DF2": -1.34, "vdW-DF2": -1.85}, "agreement": "The 3 functionals agree on the sign. They span 0.51 eV, or 34% of r²SCAN+rVV10's value.", "in_r²SCAN+rVV10": {"geometry": {"about": "A bond here is a distance within 0.4 Å of the sum of two covalent radii, or 0.3 Å with H.", "binding": "Its N is bonded to 1 Ti of the surface. Within the slab 3 Ti–N bonds opened.", "bonds_to_the_surface": {"adsorbate N (which had bonds to 2 C and 1 Si) to surface Ti (which had 3 N and 3 O among its neighbours)": {"ang": [2.09], "bond_index_ICOBI": [0.53]}}, "height_of_its_lowest_N_over_the_outermost_O_ang": 2.59, "its_most_changed_bonds_free_and_adsorbed_ang": {"Si–N": [[1.724, 1.826]], "C–N": [[1.464, 1.523], [1.47, 1.52]], "Si–C": [[1.869, 1.853], [1.868, 1.855], [1.877, 1.872]]}, "angles_free_and_adsorbed_deg": {"at its bonded N": [[110.1, 122.1, 123.8], [106.8, 112.5, 113.0]]}, "largest_move_in_the_slab_but_for_H_ang": {"Ti": 1.48}, "shortest_distance_to_its_periodic_images_ang": 4.09}, "parts_of_the_energy_eV": {"straining_the_slab": 1.47, "straining_the_adsorbate": 0.28, "between_its_periodic_images_without_the_slab": -0.02, "joining_the_two_in_those_shapes": -3.22}, "rVV10's_term_within_the_whole_eV": -0.56, "bader_charges_e": {"net_on_the_adsorbate's_atoms": 0.21, "at_its_closest_bonds_before_and_after": {"adsorbate N (which had bonds to 2 C and 1 Si)": [-1.51, -1.44], "surface Ti (which had 3 N and 3 O among its neighbours)": [2.09, 2.17]}}, "dipole_of_the_free_adsorbate_debye": 0.63, "work_function_clean_and_covered_eV": [5.64, 2.93], "d_band_centre_of_the_clean_site_from_the_fermi_level_eV": {"Ti": 0.69}, "other_relaxed_structures": [{"binding": "No atom of it is within bonding distance of the surface, and it has no ordinary hydrogen bond.", "energy_from_the_same_zero_eV": -0.73}], "structure": {"about": "In Å, from the slab's nearest atom, with z along the outward normal.", "cell_ang": [[10.347, 0.0, 0.0], [-5.174, 8.961, 0.0], [0.0, 0.0, 33.0]], "adsorbate": ["Si 0.49 -1.30 3.01", "C -0.65 -2.72 2.68", "H -0.58 -3.08 1.66", "H -0.38 -3.54 3.34", "H -1.70 -2.48 2.88", "C 2.23 -1.66 2.47", "H 2.25 -2.16 1.50", "H 2.86 -0.77 2.40", "H 2.69 -2.33 3.20", "C 0.45 -0.81 4.82", "H 0.79 -1.66 5.42", "H 1.12 0.03 5.03", "H -0.54 -0.54 5.17", "C -1.65 1.97 2.57", "C -0.28 2.32 3.15", "C 0.67 1.42 2.37", "N -0.12 0.15 2.08", "C -1.58 0.46 2.37", "H -2.48 2.24 3.22", "H -1.80 2.47 1.61", "H -0.02 3.37 3.03", "H -0.25 2.07 4.22", "H 0.97 1.90 1.44", "H 1.59 1.17 2.91", "H -1.87 -0.07 3.28", "H -2.22 0.10 1.56"], "nearest_atoms_of_the_slab": ["Ti 0.00 0.00 0.00", "O 1.72 -3.00 -0.54", "O 1.72 2.98 -0.54", "O -3.45 -0.01 -0.53", "O -0.88 1.52 -0.43", "O -0.88 -1.53 -0.40", "O -0.87 -4.50 -0.55", "O -3.45 2.99 -0.55", "O 1.76 -0.01 -0.40", "O 4.32 -1.50 -0.55", "O -0.87 4.48 -0.55", "Ti 2.56 -1.50 -1.58", "Ti 0.03 -2.97 -1.59", "Ti 0.02 2.96 -1.59", "Ti 2.56 1.49 -1.58", "Ti -2.57 1.46 -1.59", "Ti -2.57 -1.47 -1.58", "O -3.46 -3.01 -0.55", "Ti -2.58 4.49 -1.43", "N 0.89 1.53 -2.76", "N -1.77 -0.01 -2.76", "N 0.89 -1.54 -2.76"]}}, "as_the_other_functionals_relaxed_it": {"rev-vdW-DF2": {"lattice_longer_by_percent": 0.1, "bond_from_its_N_to_Ti_ang": 2.1}, "vdW-DF2": {"lattice_longer_by_percent": 2.5, "bond_from_its_N_to_Ti_ang": 2.15}}, "orbital_levels_from_the_vacuum_eV": {"about": "An empty level within 1.2 eV of the vacuum is left out.", "r²SCAN+rVV10": {"free_adsorbate": {"highest_filled": -4.74}}}, "runs_below": "They are those on the slab with its adsorbate, and any that ran out of memory. The references' had like inputs, and are left out with their warnings. The first steps were stopped after six on purpose, which the DFT code can call a failure.", "run_times": ["run in the DFT code that needed more memory, 3 runs: 47 to 460 s each on 8 vCPUs (AMD EPYC, Intel Xeon).", "relaxations with a learned potential, and not DFT (134 atoms): 54 s on one shared H100.", "search for poses with the learned potential PET-MAD-S 1.6.0 and D3 (134 atoms): 1,642 s on 16 vCPUs (AMD EPYC).", "r²SCAN+rVV10 first steps from several poses in the DFT code, 3 runs (134 atoms): 1,638 to 2,208 s each on 8 vCPUs (AMD EPYC, Intel Xeon).", "r²SCAN+rVV10 relaxation, 3 runs (134 atoms): 99 to 620 s each on 8 vCPUs (AMD EPYC).", "r²SCAN+rVV10 single point, 3 runs (134 atoms): 256 to 450 s each on 16 vCPUs (AMD EPYC).", "rev-vdW-DF2 relaxation (134 atoms): 648 s on 8 vCPUs (Intel Xeon).", "rev-vdW-DF2 single point (134 atoms): 69 s on 16 vCPUs (AMD EPYC).", "vdW-DF2 relaxation (134 atoms): 681 s on 8 vCPUs (AMD EPYC).", "vdW-DF2 single point (134 atoms): 93 s on 16 vCPUs (AMD EPYC)."]}